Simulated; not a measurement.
{"formula": "AgAuIn2O4", "space_group": "P-6m2", "property": "point defect", "of": {"defect": "Sr on Ag's site"}, "method": {"name": "r²SCAN supercell at one k-point, searched from several starting structures in PBEsol, corrected for its size, and set against HSE06's band edges", "program": "VASP 6.6.1, with our DFT code for the band edges and the permittivity, and pydefect 0.10.1 for the correction", "known_error": "Twenty donors' levels were 0.15 eV from measured ones on average, but the seven deeper than 0.1 eV were 0.4 off and the worst 1.4; formation energies were 0.5 eV off for Schottky and Frenkel pairs, nearly all in halides, and a like calculation of neutral oxygen vacancies was 0.8 eV off; those tests had no host whose gap r²SCAN closes."}, "notes": ["Charges from +1 to −1 were calculated, in a supercell of 72 atoms whose images lie 9.9 Å apart. There, at one mean-value k-point, away from Γ, VASP relaxed nine defect structures with PBEsol, and then, with r²SCAN, the best at each charge that the defect held. A relaxation stops, often at its first step in the second functional, once it is predicted to gain under 4 meV more in the first or 8 meV in the second, and that gain is counted. One that runs out of steps may have up to 50 meV left. The size correction (after Kumagai and Oba) uses a static permittivity of 7.4 to 8.8 by axis, from our DFT code's perturbation theory with r²SCAN. That functional gives this crystal next to no gap, so the permittivity is a rough one, from a coarse k-mesh that avoids the points of high symmetry, and with the response to a field in HSE06.", "Only the nearest neighbours are listed, so longer bonds may be left out.", "The remaining notes are on the crystal's structure and ground state.", "r²SCAN puts Cu's and Ag's filled d levels too high, so such a compound's gap is typically 0.8 to 1.5 eV too narrow, and can close."], "caution": "Some of these results are doubtful; see the notes after them.", "structure": {"cell": {"a": 3.301, "c": 12.506}, "sites": [["Ag", "1a", 0, 0, 0], ["Au", "1d", "1/3", "2/3", 0.5], ["In", "2i", "2/3", "1/3", 0.2519], ["O", "2g", 0, 0, 0.1667], ["O", "2h", "1/3", "2/3", 0.336]], "relaxed_in": "r²SCAN", "starting_structure": "a calculated one from the Open Quantum Materials Database"}, "values": {"host_band_gap_eV": 0.73, "stable_charges": [1, 0], "further_charges_may_be_stable": true, "transition_levels": [{"charges": "+1/0", "above_valence_band_eV": null, "below_conduction_band_eV": null}], "formation_energy_with_fermi_level_at_valence_band_top_eV": {"+1": 3.12, "0": null}, "formation_energy_with_fermi_level_in_mid_gap_eV": 3.49, "growth_for_these_energies": {"chemical_potentials_from_elements_at_0_K_eV": {"Sr": -7.25, "Ag": -0.17}, "in_equilibrium_with": ["the phases into which the crystal would decompose, in its place", "solid AgAu₃ from the Materials Project", "solid In₂O₃ from the Materials Project", "solid AgAuO₂ from the Materials Project", "solid AgInO₂ from the Materials Project", "solid SrAu₂O₄ from the Materials Project"]}}, "ground_state": {"method": "r²SCAN", "program": "our DFT code", "energy_above_hull_meV_per_atom": 19, "magnetic_order": "none"}, "notes_on_the_results": {"notes": ["Aligned by the mean electrostatic potential, HSE06's valence-band top lies 0.47 eV below r²SCAN's, and its conduction-band bottom 0.23 eV above r²SCAN's, whose gap is 0.03 eV with the supercell's settings. Since its bands meet or nearly do, r²SCAN's edges needn't be the same states as HSE06's, so whatever rests on them is rough. Spin–orbit coupling is left out, and may narrow that gap by up to a few tenths of an eV. Unless it is said below, a deep level stays put while those edges move, so its depth changes by that edge's shift.", "The level (+1/0) isn't settled: at a charge of 0, not every starting structure settled in the search for a distortion that traps its electron. It isn't known whether the defect can turn negative.", "At a charge of +1, it has 2 O at 2.34 Å, where Ag had 2 O at 2.08 Å, and lies 1.0 Å off the site.", "By these energies the crystal can't form from O₂ at 1000 K and 1 bar (−1.10 eV for O), so, of the growths that its competing phases allow, the one that needs the least of that gas is taken, whether or not it is the best. These energies put the crystal 19 meV per atom above its competing phases of other formulas, which is within the functional's error, so it is taken as level with them, which narrows the chemical potentials' range or fixes them.", "These further numbers aren't settled. A state at a charge of 0 isn't counted, since some of the charge is in a band. If it is counted, then by r²SCAN's own states, at +1, 0 and −1, (+1/0) lies 0.36 eV inside the conduction band. A carrier in a wide orbital is counted from its band edge there, and moves with it from r²SCAN to HSE06. The energy of so spread an electron depends on the cell. At its one k-point, the perfect crystal's lowest empty level lies 0.62 eV above the conduction-band bottom.", "These numbers aren't settled, and are only for information. With the Fermi level at the valence-band top, the formation energy came out at 3.79 eV or less at a charge of 0. A bound isn't a run's energy, but that of the next charge with a weakly bound carrier added.", "The supercell's shape and volume were held, and the strain around this Sr reaches its images, so the formation energies may be too high or too low.", "The remaining notes are on the crystal's structure and ground state.", "Spin–orbit coupling takes the ground state's density of states at the Fermi level from 0.02 to 0.11 per eV per atom."]}, "run_times": {"this_property": ["Our DFT code, r²SCAN single point (8 atoms, 98 k-points): 6 s on 4 vCPUs (AMD EPYC).", "Our DFT code, HSE06 single point with band energies (8 atoms, 192 k-points, bands at 4 k-points): 58 s on 16 vCPUs (AMD EPYC).", "Our DFT code, HSE06 single point (8 atoms, 192 k-points): 23 s on 16 vCPUs (AMD EPYC).", "Our DFT code, r²SCAN single point with band energies (8 atoms, 243 k-points, bands at 4 k-points): 11 s on 4 vCPUs (AMD EPYC).", "Our DFT code, r²SCAN DFPT permittivity and Born charges with their ground state (8 atoms, 98 k-points): 4.7 min on 4 vCPUs (AMD EPYC).", "Our DFT code, HSE06 DFPT permittivity and Born charges with their ground state (8 atoms, 98 k-points): 16 min on 16 vCPUs (AMD EPYC).", "Our DFT code, r²SCAN DFPT Γ-point phonons with their ground state (8 atoms, 98 k-points): 22 min on 4 vCPUs (AMD EPYC).", "pydefect, finite-size charge corrections, 7 runs: 2 to 3 s each on 4 vCPUs (AMD EPYC), summing to 20 s.", "Its runs, timed or not, include those on the perfect crystal, and any on an element, but not those behind its hull of competing phases."]}}